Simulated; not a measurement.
{"formula": "SrCa2As2", "space_group": "P-3m1", "property": "electronic permittivity and Born charges", "method": {"name": "HSE06 perturbation theory, with the ions held, on the structure from r²SCAN+rVV10", "program": "our DFT code", "known_error": "In our tests of HSE06 on 19 crystals without moments, the electronic permittivity was typically 2% from the measured one, and at worst 35% too low."}, "notes": ["The indices and the reflectance, at normal incidence, hold well below the gap and above the vibrations, and the polarisability is by Clausius and Mossotti's relation. A single permittivity is a mean over directions, and the single index and the reflectance follow from the mean electronic permittivity. The principal indices are listed lowest first, and the birefringence is their spread.", "Tensors have x along a and y in the plane of a and b, and a Born tensor is that of the atom at its site's listed position, with a row for each direction of the field.", "The structure's stability wasn't tested in HSE06.", "The remaining notes are on the crystal's structure and ground state.", "The gap in r²SCAN+rVV10 is typically 20 to 30% too narrow, by our tests."], "values": {"electronic_permittivity": 6.37, "refractive_index": 2.52, "principal_refractive_indices": [2.497, 2.497, 2.577], "birefringence": 0.081, "reflectance_below_the_gap": 0.187, "electronic_polarisability_Å3_per_formula_unit": 23.1, "electronic_permittivity_tensor": [[6.23, 0, 0], [0, 6.23, 0], [0, 0, 6.64]], "born_charges_e": [{"site": "Sr", "mean": 2.26, "tensor": [[2.37, 0, 0], [0, 2.37, 0], [0, 0, 2.06]]}, {"site": "Ca", "mean": 1.82, "tensor": [[1.76, 0, 0], [0, 1.76, 0], [0, 0, 1.92]]}, {"site": "As", "mean": -2.95}]}, "structure": {"cell": {"a": 4.798, "c": 7.574}, "sites": [["Sr", "1a", 0, 0, 0], ["Ca", "2d", "1/3", "2/3", 0.3532], ["As", "2d", "1/3", "2/3", 0.7575]], "relaxed_in": "r²SCAN+rVV10", "starting_structure": "a calculated one from the Alexandria database"}, "ground_state": {"method": "r²SCAN+rVV10", "program": "our DFT code", "energy_above_hull_meV_per_atom": 0, "magnetic_order": "none"}, "repeats": [{"of": "the electrons' response", "report": ["Electronic permittivity: no result. By our estimate, VASP's finite fields in HSE06 would take longer for this cell and gap than we allow."]}], "run_times": {"this_property": ["Our DFT code, HSE06 single point (5 atoms, 36 k-points): 9 s on 16 vCPUs (AMD EPYC).", "Our DFT code, HSE06 DFPT permittivity and Born charges with their ground state (5 atoms, 36 k-points, further k-points of its own for the field's response): 51 s on 16 vCPUs (AMD EPYC).", "Together these used 16 vCPU-minutes."]}}